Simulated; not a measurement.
{"formula": "Rh2PtSn2", "space_group": "Cmc2_1", "property": "Mössbauer parameters", "of": {"nucleus": "119Sn"}, "method": {"name": "r²SCAN", "program": "dft", "known_error": "In our tests its isomer shifts missed 27 measured ones by 0.12 mm/s on average, and its splittings were typically a quarter off, and too large for tin(II)."}, "notes": ["The parameters are for atoms at rest. Velocities are for the γ ray of 23.87 keV. The splitting has the sign of eQVzz, for the excited level's tabulated quadrupole moment Q of −132 mb (Stone, IAEA, INDC(NDS)-0833, 2021). A site's number counts its element's sites in the structure's order.", "The isomer shift is against CaSnO₃ or SnO₂, from the density at the nucleus by a straight line that is fitted to the measured shifts of 27 sites. How well it ranks similar crystals hasn't been tested.", "Spin–orbit coupling is left out, which can move the gradients at and beside Pt and Sn. In our tests it moved some heavy elements' by next to nothing, and Bi's in Bi₂Se₃ by over half."], "values": {"sites": {"Sn1": {"isomer_shift_mm_per_s": 1.51, "quadrupole_splitting_mm_per_s": -0.68, "Vzz_1e21_V_per_m2": 7.94, "asymmetry": 0.44, "Vzz_axis": "towards a neighbouring Rh"}, "Sn2": {"isomer_shift_mm_per_s": 1.51, "quadrupole_splitting_mm_per_s": -1.55, "Vzz_1e21_V_per_m2": 17.1, "asymmetry": 0.76, "Vzz_axis": "at 77° to its shortest bond (to Rh)"}}, "mean_isomer_shift_mm_per_s": 1.51}, "structure": {"cell": {"a": 4.145, "b": 14.512, "c": 5.663}, "sites": [["Rh", "4a", 0, 0.0202, 0], ["Rh", "4a", 0, 0.1756, 0.3925], ["Pt", "4a", 0, 0.3838, 0.2215], ["Sn", "4a", 0, 0.2053, 0.9144], ["Sn", "4a", 0, 0.4297, 0.7565]], "relaxed_in": "r²SCAN", "starting_structure": "a calculated one from the Alexandria database"}, "ground_state": {"method": "r²SCAN", "program": "dft", "energy_above_hull_meV_per_atom": 70, "magnetic_order": "none"}, "notes_on_the_results": {"notes": ["By Löwdin's projections, Sn1's valence shell holds 1.36 s and 2.64 p electrons, of which the p orbital along the axis of Vzz holds 0.83 electrons, and the two across it 0.91 each on average; Sn2's valence shell holds 1.33 s and 2.57 p electrons, of which the p orbital along the axis of Vzz holds 0.76 electrons, and the two across it 0.91 each on average. These counts move charge from anions to cations, so they compare only between sites with like neighbours, and to about 0.03 electron. In our tests an imbalance of under 0.2 electron followed the gradient poorly. In a few test crystals an s electron was worth about +3.6 mm/s of shift, and a p electron −0.4."]}, "run_times": {"this_property": ["r²SCAN single point with electric field gradients, 2 runs (10 atoms): 30 s (1,050 k-points) and 53 s (2,352 k-points) on 16 vCPUs (AMD EPYC).", "r²SCAN single point (10 atoms, 560 k-points): 62 s on 4 vCPUs (AMD EPYC).", "Together these used 26 vCPU-minutes."]}}